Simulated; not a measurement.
{"formula": "RuAl3", "space_group": "P4_2/mnm", "property": "spin–orbit splittings at the band edges", "method": {"name": "r²SCAN with spin–orbit coupling", "program": "dft", "known_error": "In our tests on 11 semiconductors with no atom heavier than tellurium, r²SCAN's split-off energies were typically 5% under the measured ones (in Carrier and Wei, arXiv:cond-mat/0403409), while its gaps are usually too narrow, and its spin splittings have had only one test against measurement (Sakano et al., arXiv:1205.3005)."}, "notes": ["The bands, and so the gap, were made self-consistent with spin–orbit coupling, with no atom moved.", "The crystal has an inversion, which with time reversal keeps every level twofold, so no band's spins are split.", "Coordinates of k are in the reciprocal axes of the conventional cell.", "The remaining notes are on the crystal's structure and ground state.", "In an intermetallic compound, boride, carbide or silicide of a transition metal, the gap in r²SCAN can be too wide as well as too narrow."], "values": {"r²SCAN_gap_without_the_coupling_eV": 0.26, "r²SCAN_gap_with_the_coupling_eV": 0.26, "valence_top_at": "near k = (0.46, 0.46, 0.5)", "conduction_bottom_at": "near k = (0, 0, 0.4)", "valence_spin_splitting_meV": 0, "valence_spin_splitting_coefficient_α_eV_Å": 0, "conduction_spin_splitting_meV": 0, "conduction_spin_splitting_coefficient_α_eV_Å": 0}, "structure": {"cell": {"a": 6.493, "c": 6.549}, "sites": [["Ru", "4f", 0.1578, 0.1578, 0], ["Al", "4c", 0, 0.5, 0], ["Al", "8j", 0.3446, 0.3446, 0.2655]], "relaxed_in": "r²SCAN", "starting_structure": "a calculated one from the Alexandria database"}, "ground_state": {"method": "r²SCAN", "program": "dft", "energy_above_hull_meV_per_atom": 79, "magnetic_order": "none"}, "notes_on_the_results": {"notes": ["Without the coupling, neither edge is a threefold level that lies clear of the other bands, so no split-off energy is given."]}, "run_times": {"this_property": ["r²SCAN+SOC single point with band energies (16 atoms, 54 k-points, with a search for the band edges over many further k-points): 12 s on 16 vCPUs (AMD EPYC)."]}}